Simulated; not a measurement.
{"subject": "GaAs with O on 3.7% of the As sites (8.1×10²⁰ cm⁻³)", "series": ["Dopants on 3.7% of the As sites of GaAs (8.1×10²⁰ cm⁻³)", "O on As in GaAs"], "host": {"name": "GaAs", "space_group": "F-43m", "conventional_vectors_ang": {"a": [5.668, 0.0, 0.0], "b": [0.0, 5.668, 0.0], "c": [0.0, 0.0, 5.668]}, "about": "Its lattice was relaxed beforehand in our DFT code, with r²SCAN.", "conduction_edge_at": "Γ", "valence_edge_at": "Γ"}, "cell": {"about": "One neutral dopant in a periodic cell with the undoped lattice, so the dopants form an ordered array, all of them substitutional, with no pairs, clusters or compensating defects. It doesn't show whether so much can be dissolved, or how much of it would be active in a real sample. In particular, one neutral dopant can't form a negative DX centre by taking another's electron.", "formula": "Ga27As26O", "nearest_dopants_apart_ang": 12.0, "vectors_ang": [[0.0, 8.502, 8.502], [8.502, 0.0, 8.502], [8.502, 8.502, 0.0]]}, "structure": {"method": "r²SCAN in VASP 6.6.1 (our patched build), on a k-mesh of 3×3×3, through Γ, with our own optimiser. PBEsol first relaxed 6 starts with no symmetry in a cell of 64 atoms: the dopant on its site, with its neighbours moved out or in, with a bond broken in either of two ways, and shaken. r²SCAN then relaxed the lowest few there, each with the symmetry that it nearly had, and the best once more with no symmetry and a bond stretched. The lowest, and up to three others that might be lower at this concentration, were then relaxed in this cell. A form with less symmetry is taken only if it's lower by about 0.03 eV. In r²SCAN, a dopant whose valence differs from the replaced atom's began with a moment, and unless one is given lost it, or was lower without it. A hybrid's own relaxation, which wasn't run, might trap a carrier that this leaves free.", "site": "As site, beside 4 Ga", "point_group": "-43m", "keeps_the_site's_symmetry": true, "dopant's_move_ang": 0.0, "bonds_ang": ["Ga 2.184", "Ga 2.184", "Ga 2.184", "Ga 2.184"], "the_replaced_atom's_bonds_ang": ["Ga 2.454", "Ga 2.454", "Ga 2.454", "Ga 2.454"], "atoms_near_the_dopant_ang": ["O 0.000 0.000 0.000", "Ga 1.261 1.261 -1.261", "Ga -1.261 -1.261 -1.261", "Ga 1.261 -1.261 1.261", "Ga -1.261 1.261 1.261", "As 2.792 2.792 0.000", "As -2.792 -2.792 0.000", "As 2.792 0.000 2.792", "As 0.000 -2.792 2.792", "As -2.792 0.000 -2.792", "As 0.000 2.792 -2.792", "As 0.000 2.792 2.792", "As -2.792 0.000 2.792", "As -2.792 2.792 0.000", "As 0.000 -2.792 -2.792", "As 2.792 0.000 -2.792", "As 2.792 -2.792 0.000"]}, "lattice_strain": {"method": "r²SCAN in VASP 6.6.1 (our patched build): the doped cell's stress, less the undoped cell's and corrected for the plane waves' cutoff and the forces left on its atoms, over the host's stiffness. This is the strain that would free the cell, to first order, averaged over the dopant's orientations. It includes the free carriers' own effect. The bands below are at the undoped lattice, and the gap's further change is the undoped host's under this strain, in r²SCAN.", "known_error": "Against measured lattices, for 17 dopants in Si, Ge, diamond, GaAs, GaSb and two oxides, the median error in the strain over the dopants' density was 0.25 Å³, or 9%, with every sign right, which passed our check. In those oxides, Nb's in SrTiO₃ was 1% too large, and Sn's in In₂O₃ 37% too small. It has no layered host.", "mean_linear_strain_percent": -0.531, "linear_strain_over_the_dopants'_density_ang3": -6.52, "gap's_further_change_eV": 0.127}, "bands": {"method": "Each method is a self-consistent run in VASP 6.6.1 (our patched build) on the structure above, with a Gaussian smearing of 0.08 eV and no spin–orbit coupling. Our own script unfolds its orbitals by projecting them on the host's Bloch states. A doped cell's band edge is where most of the weight of the host's edge state has gone, so the dopant's own states may lie in the gap beyond it. Where the dopant splits degenerate states, an edge or valley is the mean of those that fold onto one k-point of the cell. Changes are from the same cell with no dopant, and an edge's own shift is against the mean potential at the cores of the host's atoms beyond the dopant's neighbours. A share on an atom is that of the weight within all the atoms' spheres. Carriers count as free where over half of their orbital (or 35%, if that gives a whole number of them) lies on the host's few states nearest the edge, or nearly all on its nearest dozen, and the edge itself holds some. Two filled orbitals that share one such state evenly count as one. The plane waves reach 430 eV, with the PAW files As_GW, Ga_d_GW and O_GW. Levels are from the doped cell's valence edge, and their ranges are over the k-points that were run. The dopant's own are the states with over a quarter of their weight on it, within the energies that were looked at. For these levels, an edge that isn't well defined is taken as the undoped cell's, aligned by the potential at the cores, or, in a cell with no free carriers or partly filled band, as its lowest empty level, if that is higher.", "known_error": "Which of a dopant's carriers are bound, and its own levels, weren't checked against measurements, and one dopant in a cell can't be a mixture of charge states. Mo on 6.25% of In₂O₃'s In sites has no free electrons here in HSE06, though measured Mo-doped films have 2 to 5×10²⁰ cm⁻³. In our tests on F in ZnO and Al in Si, a cutoff of 620 eV with finer grids moved the meta-GGAs' change of gap, Fermi level and mass by at most 1%. For Al in 54 atoms of Si, a finer k-mesh moved HSE06's by 3%, 1% and under 1%. The array's shape matters. For 147 dopants in two shapes of cell, scaled to one concentration, r²SCAN's change of gap differed by a median of 0.012 eV (28% of it), and for one in ten by over 0.04 eV, or more than its own size. ", "HSE06, a screened hybrid": {"k_mesh": "2×2×2, through Γ", "spin": "It was run without spin.", "outcome": "The dopant mixes so strongly with the host's conduction band that its electrons are neither clearly free nor clearly bound, so they are given no number, Fermi level or mass.", "undoped_gap_eV": 1.318, "conduction_edge": {"note": "It isn't well defined, since the dopant spreads its weight over levels that lie well apart.", "split_between": [{"shift_eV": -1.478, "weight_percent": 28}, {"shift_eV": 0.244, "weight_percent": 65}]}, "valence_edge": {"shift_eV": -0.074, "weight_kept_percent": 92, "on_the_dopant_percent": 0.9}, "next_valleys": [{"band": "conduction", "at": "L", "from_the_edge_when_undoped_eV": 0.405, "change_eV": null}], "impurity_bands_in_the_gap": [{"range_at_its_few_k_points_eV": [0.0, 1.45], "on_the_dopant_percent": 7, "on_its_neighbours_percent": 35, "can_hold_electrons": 2}], "energies_looked_at_eV": [-0.9, 4.7], "notes": ["Its k-mesh is too coarse to give a wide band's mean level or filling, and may part one such band into several entries."]}, "r²SCAN, a meta-GGA": {"k_mesh": "6×6×6, through Γ", "spin": "It was run without spin.", "outcome": "The dopant mixes so strongly with the host's conduction band that its electrons are neither clearly free nor clearly bound, so they are given no number, Fermi level or mass.", "conduction_edge": {"note": "It isn't well defined, since the dopant spreads its weight over levels that lie well apart.", "split_between": [{"shift_eV": -1.321, "weight_percent": 29}, {"shift_eV": 0.246, "weight_percent": 64}]}, "valence_edge": {"shift_eV": -0.074, "weight_kept_percent": 91, "on_the_dopant_percent": 1.0}, "next_valleys": [{"band": "conduction", "at": "L", "from_the_edge_when_undoped_eV": 0.41, "change_eV": null}], "impurity_bands_in_the_gap": [{"mean_eV": 0.74, "range_eV": [0.0, 1.2], "filled_percent": 50, "on_the_dopant_percent": 9, "on_its_neighbours_percent": 37, "can_hold_electrons": 2}], "energies_looked_at_eV": [-0.9, 4.2]}, "TASK, a meta-GGA made for band gaps": {"k_mesh": "6×6×6, through Γ", "spin": "It was run without spin.", "outcome": "It gives no free carriers to the host's bands. The Fermi level lies in a partly filled band of the dopant's own making.", "conduction_edge": {"note": "It isn't well defined, since the dopant spreads its weight over levels that lie well apart.", "split_between": [{"shift_eV": -1.515, "weight_percent": 27}, {"shift_eV": 0.23, "weight_percent": 66}]}, "valence_edge": {"shift_eV": -0.072, "weight_kept_percent": 92, "on_the_dopant_percent": 0.9}, "next_valleys": [{"band": "conduction", "at": "L", "from_the_edge_when_undoped_eV": 0.337, "change_eV": null}], "impurity_bands_in_the_gap": [{"mean_eV": 1.12, "range_eV": [0.1, 1.6], "filled_percent": 50, "on_the_dopant_percent": 9, "on_its_neighbours_percent": 38, "can_hold_electrons": 2}], "energies_looked_at_eV": [-1.0, 4.9]}, "LAK, a meta-GGA made for gaps and bonding": {"k_mesh": "6×6×6, through Γ", "spin": "It was run without spin.", "outcome": "It gives no free carriers to the host's bands. The Fermi level lies in a partly filled band of the dopant's own making.", "conduction_edge": {"note": "It isn't well defined, since the dopant spreads its weight over levels that lie well apart.", "split_between": [{"shift_eV": -1.506, "weight_percent": 25}, {"shift_eV": 0.195, "weight_percent": 68}]}, "valence_edge": {"shift_eV": -0.069, "weight_kept_percent": 92, "on_the_dopant_percent": 0.9}, "next_valleys": [{"band": "conduction", "at": "L", "from_the_edge_when_undoped_eV": 0.272, "change_eV": null}], "impurity_bands_in_the_gap": [{"mean_eV": 0.95, "range_eV": [0.0, 1.39], "filled_percent": 50, "on_the_dopant_percent": 9, "on_its_neighbours_percent": 39, "can_hold_electrons": 2}], "energies_looked_at_eV": [-0.9, 4.5]}, "agreement": "The methods that give one agree on the number of free carriers."}, "repeat_in_a_second_code": {"method": "This case was drawn to be run in PBEsol in both VASP and Quantum ESPRESSO 7.5 (PseudoDojo's norm-conserving potentials, at 90 Ry), on the same structure and k-points. That tests the programs and potentials, and not the functional or our unfolding, since both take VASP's weights. Nor are these strains predictions, as the atoms aren't at rest in PBEsol.", "linear_strain_over_the_dopants'_density_ang3": {"VASP": -6.14, "Quantum ESPRESSO": -6.1, "difference_percent": 1}}, "run_times": ["PBEsol bands of the doped cell in Quantum ESPRESSO (54 atoms): 2,500 s on 32 vCPUs (AMD EPYC).", "PBEsol bands of the undoped cell in Quantum ESPRESSO (54 atoms): 1,622 s on 32 vCPUs (Intel Xeon)."]}